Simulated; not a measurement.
{"formula": "Ba2EuO4", "space_group": "I4/mmm", "property": "electric field gradients and quadrupole couplings", "method": {"name": "r²SCAN", "program": "dft", "known_error": "In our tests on 74 crystals, none a known magnet or with a U, 83 quadrupole couplings lay typically 10% from the measured ones, but small ones can be far off, and in four salts with nearly degenerate d orbitals Fe's Mössbauer splittings were mostly 1.6 to 3 times too large."}, "notes": ["The gradients are for atoms at rest. Vzz is the tensor's principal value of largest size. A coupling is the size of eQVzz/h, for the isotope's tabulated quadrupole moment Q (Stone, IAEA, INDC(NDS)-0833, 2021). A site's number counts its element's sites in the structure's order.", "Spin–orbit coupling is left out, which can move the gradients at and beside Eu. In our tests it moved some heavy elements' by next to nothing, and Bi's in Bi₂Se₃ by over half.", "The gradients are those of the magnetic state, whose order, uneven filling of the orbitals or slight distortion can give a site a gradient or an asymmetry that the structure's symmetry forbids. Where it makes a site's atoms differ, the largest is given. An NQR line leaves out the hyperfine field of that order, which would split it.", "The remaining notes are on the crystal's structure and ground state.", "r²SCAN puts Eu's filled 4f levels too high, which narrows the gap of a compound of divalent Eu or closes it, and its volume can be 5% too small. It also binds trivalent Eu too weakly, by about 0.6 eV for each Eu atom beyond its usual error, in our test against measurement.", "Without a U, r²SCAN can turn an insulating oxide or halide with moments into a metal.", "r²SCAN can choose the wrong magnetic order in a metal."], "caution": "Some of these results are doubtful; see the notes after them.", "values": {"sites": {"Ba": {"Vzz_1e21_V_per_m2": -9.24, "asymmetry": 0.0, "isotope": "137Ba", "quadrupole_coupling_size_MHz": 52.7, "highest_NQR_line_MHz": 26.4}, "Eu": {"Vzz_1e21_V_per_m2": null}, "O1": {"Vzz_1e21_V_per_m2": 2.42, "asymmetry": 0.24, "Vzz_axis": "at right angles to c (towards a neighbouring Eu)", "isotope": "17O", "quadrupole_coupling_size_MHz": 1.5, "highest_NQR_line_MHz": 0.444}, "O2": {"Vzz_1e21_V_per_m2": 2.31, "asymmetry": 0.0, "Vzz_axis": "along c (towards a neighbouring Eu)", "isotope": "17O", "quadrupole_coupling_size_MHz": 1.43, "highest_NQR_line_MHz": 0.429}}}, "structure": {"cell": {"a": 4.389, "c": 13.392}, "sites": [["Ba", "4e", 0, 0, 0.3548], ["Eu", "2a", 0, 0, 0], ["O", "4c", 0, 0.5, 0], ["O", "4e", 0, 0, 0.1658]], "relaxed_in": "r²SCAN", "starting_structure": "a calculated one from the Alexandria database"}, "ground_state": {"method": "r²SCAN", "program": "dft", "energy_above_hull_meV_per_atom": 16, "magnetic_order": "ferromagnetic", "kind_of_order_is_decided_in_this_method": false}, "notes_on_the_results": {"notes": ["In 10²¹ V/m², Vzz comes out as +9.25 (asymmetry 0.00) at Eu. That isn't given as a value, since the f shell isn't half full, and this calculation can't be relied on for which of its orbitals are filled.", "By Löwdin's projections, O1's p orbital along the axis of Vzz holds 1.53 electrons, and the two across it 1.66 each on average; O2's p orbital along the axis of Vzz holds 1.54 electrons, and the two across it 1.67 each on average. These counts move charge from anions to cations, so they compare only between sites with like neighbours, and to about 0.03 electron. In our tests an imbalance of under 0.2 electron followed the gradient poorly.", "At Ba, a coarser mesh of k-points may change the gradient by up to a quarter, or by 0.04 × 10²¹ V/m² where it is small.", "The remaining notes are on the crystal's structure and ground state.", "Its Eu has a moment of about 6 μB, which marks it as trivalent, or nearly so. The real trivalent ion has no moment in its ground state, since its orbital moment, which is left out here, cancels its spin. r²SCAN also puts its one empty majority-spin 4f level at or just above the Fermi level, which closes any real gap or makes it far too narrow.", "The magnetic order is undecided, since the lowest states are too close to rank with confidence."]}, "run_times": {"this_property": ["r²SCAN single point with electric field gradients, 2 runs (7 atoms, spin-polarised): 30 s (1,600 k-points) and 57 s (3,087 k-points) on 16 vCPUs (Intel Xeon).", "r²SCAN single point (7 atoms, 784 k-points, spin-polarised): 60 s on 4 vCPUs (Intel Xeon).", "Together these used 27 vCPU-minutes."]}}